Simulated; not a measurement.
{"formula": "K2LaNb6Cl18", "space_group": "R-3", "property": "relaxed structure and formation energy", "method": {"name": "r²SCAN", "program": "dft", "known_error": "On oxides and halides in our tests, it missed measured formation enthalpies by 0.07 eV per atom and volumes by 1% on average. Its competing phases and elements may have used any of our builds. Put on one zero, their energies agreed within 0.13 meV per atom in nine of ten, but about one magnetic run in fifty ended in another state."}, "notes": ["A learned potential took the relaxation's first steps, and DFT finished it. No distortion of lower symmetry was looked for, except any that an order of spins or orbitals brings, so the crystal may be unstable against one.", "The hull is built from a list of measured and predicted phases of these elements, in the same method. Most of those were relaxed by a learned potential and then loosely by DFT, which in a few left the potential's cell as it was.", "In our tests the cohesive energies of 22 transition metals missed by 0.4 eV per atom on average, and a compound carries its elements' errors in proportion.", "A label such as Cl1 counts that element's sites, in the structure's order.", "The formation energy is relative to bcc K, double hcp La, bcc Nb and Cl₂ molecules.", "Our list of phases has no other structure of this formula, so none was compared.", "r²SCAN can choose the wrong magnetic order, or give one to a crystal that really has none."], "caution": "Some of these results are doubtful; see the notes after them.", "values": {"formation_energy_eV_per_atom": -1.819, "energy_above_hull_meV_per_atom": 12, "cohesive_energy_eV_per_atom": 4.32, "band_gap_eV": 0.37, "gap_is_direct": false, "least_direct_gap_eV": 0.4, "density_g_per_cm3": 3.52, "volume_Å3_per_atom": 24.68, "magnetic_order": "ferromagnetic", "kind_of_order_is_decided_in_this_method": false, "net_moment_μB_per_formula_unit": 1.0, "dimensions_of_bonding": 3, "is_polar": false, "nearest_neighbours_Å": {"Nb–Cl": 2.46, "La–Cl": 2.81, "K–Cl": 3.43}, "neighbours": {"K": "12 Cl at 3.43 to 3.67 Å [KCl₁₂ anticuboctahedron]", "La": "6 Cl at 2.81 Å [LaCl₆ octahedron]", "Nb": "5 Cl (2 at 2.46, 2 at 2.51 and 1 at 2.70 Å) and 4 Nb (2 at 2.84 and 2 at 2.95 Å)", "Cl1": "1 Nb at 2.70 Å, 1 La at 2.81 Å and 1 K at 3.43 Å", "Cl2": "2 Nb at 2.51 Å (72° apart) and 2 K at 3.48 and 3.67 Å", "Cl3": "2 Nb at 2.46 Å (70° apart) and 1 K at 3.59 Å"}, "lowest_mixture_of_other_formulas": [{"formula": "KLaNb6Cl18", "space_group": "R3", "share_of_atoms": 0.55, "formation_energy_eV_per_atom": -1.807, "structure_is_by_analogy": true}, {"formula": "K2Nb3Cl9", "space_group": "C2/m", "share_of_atoms": 0.37, "formation_energy_eV_per_atom": -1.779, "structure_is_from": "the Materials Project"}, {"formula": "LaCl3", "space_group": "P6_3/m", "share_of_atoms": 0.064, "formation_energy_eV_per_atom": -2.794, "structure_is_from": "the Materials Project"}, {"formula": "Nb", "share_of_atoms": 0.016}], "energy_above_that_mixture_meV_per_atom": 12}, "structure": {"cell": {"a": 9.442, "c": 25.891}, "sites": [["K", "6c", 0, 0, 0.2799], ["La", "3a", 0, 0, 0], ["Nb", "18f", 0.0351, 0.1956, 0.5438], ["Cl", "18f", 0.0382, 0.2621, 0.9384], ["Cl", "18f", 0.0408, 0.226, 0.3909], ["Cl", "18f", 0.0624, 0.2458, 0.1672]], "relaxed_in": "r²SCAN", "before_relaxation": {"source": "a guess, made by putting other elements into another crystal's structure, and relaxing or resizing it with learned potentials", "space_group": "R-3", "cell": {"a": 9.396, "c": 26.065}, "sites": [["K", "6c", 0, 0, 0.2747], ["La", "3a", 0, 0, 0], ["Nb", "18f", 0.034, 0.192, 0.5449], ["Cl", "18f", 0.0395, 0.2634, 0.9384], ["Cl", "18f", 0.0402, 0.2287, 0.391], ["Cl", "18f", 0.064, 0.2477, 0.167]]}}, "notes_on_the_results": {"notes": ["No state with opposed spins was obtained to compare with parallel ones, so the kind of order isn't decided.", "Through its 6 Cl, La shares corners with 6 Nb. Through its 5 Cl, Nb shares corners with 1 La and 4 Nb (Nb–Cl–Nb 70 to 72°). That count leaves out K.", "The band gap is indirect, from a point near k = (0.67, −0.39, 0.56) to the zone-boundary point k = (0, 0, 1.5). Both edges of the gap belong to the majority spin. The least direct gap within one spin lies at the zone-boundary point k = (0.5, 0, 0.5). Here k is in the reciprocal axes of the conventional cell.", "In r²SCAN, a gap as narrow as this crystal's is often half the real one, or less."]}, "run_times": {"relaxation_and_ground_state": ["The learned potential PET-MAD, first guess at the structure, which DFT may not use (27 atoms): 17 s on 4 vCPUs (Intel Xeon).", "r²SCAN single point, 2 runs (27 atoms): 15 s (25 k-points, light settings) and 36 s (16 k-points, spin-polarised) on 4 vCPUs (Intel Xeon).", "r²SCAN single point, 4 runs (27 atoms): from 12 s to 36 s (both of those: 25 k-points, spin-polarised, light settings) on 16 vCPUs (Intel Xeon), summing to 1.7 min.", "r²SCAN relaxation (27 atoms, 3×3×3 k-mesh, spin-polarised, 8 steps): 56 s on 16 vCPUs (Intel Xeon).", "r²SCAN single point with band energies, 2 runs (27 atoms, 4×4×4 k-mesh, bands at 41 k-points, spin-polarised): 44 to 58 s each on 16 vCPUs (Intel Xeon).", "Together these used 74 vCPU-minutes."]}}